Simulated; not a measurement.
{"formula": "YbPdH3", "space_group": "Pm-3m", "property": "Bader charges", "method": {"name": "r²SCAN, with Bader's analysis of the density", "program": "our DFT code", "known_error": "In our tests on over 100 crystals, our DFT code's and VASP's mean charges of an element differed by 0.01 e in the median, and by about 0.3 e at most, in perchlorates, where our DFT code's match a calculation with all the electrons."}, "notes": ["A Bader charge is not an oxidation state: in a salt it's usually smaller, and in an alloy it also counts how the atoms share the space.", "Our own script averages the atoms' charges, and gives any maximum of the density on a bond between two like atoms of a non-metal or metalloid to those atoms.", "Electrons between the atoms, as in an electride, count as an atom's unless the density has a maximum there.", "The values leave out spin–orbit coupling.", "The remaining notes are on the crystal's structure and ground state.", "r²SCAN binds trivalent Yb too weakly, by about 0.6 eV for each Yb atom beyond its usual error, and divalent YbCl₂ by 0.4, in our tests against measurement. It also puts Yb's filled 4f levels too high, which narrows the gap of a compound of divalent Yb or closes it."], "caution": "The crystal's structure or ground state is in some doubt; see the notes after the results.", "structure": {"cell": {"a": 3.692}, "sites": [["Yb", "1a", 0, 0, 0], ["Pd", "1b", 0.5, 0.5, 0.5], ["H", "3c", 0, 0.5, 0.5]], "relaxed_in": "r²SCAN", "starting_structure": "a calculated one from the Materials Project"}, "values": {"mean_charges_e": {"Yb": 1.5, "Pd": -0.43, "H": -0.36}, "mean_basin_volumes_Å3": {"Yb": 15.7, "Pd": 18.2, "H": 5.5}}, "ground_state": {"method": "r²SCAN", "program": "our DFT code", "energy_above_hull_meV_per_atom": 12, "magnetic_order": "none"}, "notes_on_the_results": {"notes": ["The remaining notes are on the crystal's structure and ground state.", "Spin–orbit coupling takes the ground state's density of states at the Fermi level from 0.26 to 1.61 per eV per atom. So large a change may come from a sharp peak, and is then unreliable."]}, "run_times": {"this_property": ["Our DFT code, r²SCAN single point with Bader charges (5 atoms, 2,048 k-points): 7 s on 4 vCPUs (AMD EPYC)."]}}